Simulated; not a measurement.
{"formula": "(NH4)2In2B2P4O16(OH)2", "space_group": "P-1", "property": "orbital make-up of the electronic states", "method": {"name": "r²SCAN, with Löwdin's projections of the states", "program": "our DFT code", "known_error": "In our tests on 61 crystals, our DFT code and VASP agreed within 0.05 eV on a centre and 1 point on a share nine times in ten, but another choice of orbitals often changes a share by 10 to 60% of itself, and typically moves a centre by 0.1 eV, or by 0.3 for an early metal's d and 0.7 for a metal's p."}, "notes": ["Our DFT code projects the states on free atoms' orbitals, made orthogonal by Löwdin's method, and our own script averages over energy, so counts and shares are approximate.", "A shell's centre is the mean energy of the middle 80% of its filled states, over all its element's atoms, and its marks are the means around their 10% and 90% points. Its count includes its share of the bonds, so a formally empty shell has one too.", "What a shell has below the lowest energy that is counted, as in the 2s bands of N, O and F, is left out, so its count can be short.", "Energies are from the valence-band top, and states are counted down to −12 eV, or −17 for In 5s. A shell may have gaps between its marks, so its centre is a mean and needn't be a level. Weight in a distant band can pull a mark far out, and the centre too.", "The shares of the highest filled and the lowest empty state are means over any states that are degenerate with them. Those within 0.3 eV can differ, since a flatter band nearby can outweigh that state.", "The rest of the states lies in shells that aren't named, such as most elements' outer s, or in no orbital, as between the atoms.", "These states are calculated without spin–orbit coupling, which would split In 5p.", "The remaining notes are on the crystal's structure and ground state.", "The gap in r²SCAN is typically 20 to 30% too narrow, by our tests."], "structure": {"cell": {"a": 5.313, "b": 8.48, "c": 8.444, "alpha": 87.18, "beta": 80.7, "gamma": 86.42}, "sites": [["N", "2i", 0.2165, 0.3447, 0.1088], ["H", "2i", 0.1052, 0.8806, 0.5324], ["H", "2i", 0.0688, 0.2829, 0.0814], ["H", "2i", 0.1463, 0.4517, 0.1544], ["H", "2i", 0.3447, 0.3624, 0.0057], ["H", "2i", 0.3058, 0.282, 0.193], ["In", "2i", 0.2218, 0.8181, 0.21], ["B", "2i", 0.3934, 0.7244, 0.5675], ["P", "2i", 0.2819, 0.932, 0.8109], ["P", "2i", 0.301, 0.4165, 0.6892], ["O", "2i", 0.044, 0.985, 0.7348], ["O", "2i", 0.0499, 0.3603, 0.7791], ["O", "2i", 0.2294, 0.8128, 0.4662], ["O", "2i", 0.2018, 0.8233, 0.9593], ["O", "2i", 0.2478, 0.5955, 0.6542], ["O", "2i", 0.3688, 0.3327, 0.5273], ["O", "2i", 0.4288, 0.0683, 0.8481], ["O", "2i", 0.4643, 0.8296, 0.6846], ["O", "2i", 0.4819, 0.6083, 0.212]], "relaxed_in": "r²SCAN", "starting_structure": "a measured one from the Crystallography Open Database"}, "values": {"filled_shells": {"N 2p": {"electrons_per_atom": 4.2, "centre_eV": -6.64, "lower_mark_eV": -7.0, "upper_mark_eV": -4.3}, "H 1s": {"electrons_per_atom": 0.4, "centre_eV": -6.74, "lower_mark_eV": -7.1, "upper_mark_eV": -5.5}, "In 5s": {"electrons_per_atom": 0.5, "centre_eV": -6.2, "lower_mark_eV": -8.2, "upper_mark_eV": -2.7}, "In 5p": {"electrons_per_atom": 0.7, "centre_eV": -4.4, "lower_mark_eV": -6.8, "upper_mark_eV": -1.9}, "B 2p": {"electrons_per_atom": 1.1, "centre_eV": -6.41, "lower_mark_eV": -8.7, "upper_mark_eV": -3.1}, "P 3p": {"electrons_per_atom": 1.1, "centre_eV": -5.01, "lower_mark_eV": -7.8, "upper_mark_eV": -2.4}, "O 2p": {"electrons_per_atom": 5.0, "centre_eV": -2.76, "lower_mark_eV": -7.0, "upper_mark_eV": -0.4}}, "shares_within_0.3_eV_of_the_valence_band_top_percent": {"O 2p": 98, "the rest": 1}, "shares_within_0.3_eV_of_the_conduction_band_bottom_percent": {"In 5s": 45, "O 2p": 9, "H 1s": 9, "P 3p": 2, "In 5p": 1, "B 2p": 1, "the rest": 33}, "shares_of_the_highest_filled_state_percent": {"O 2p": 98, "the rest": 1}, "shares_of_the_lowest_empty_state_percent": {"In 5s": 44, "H 1s": 11, "O 2p": 7, "P 3p": 1, "the rest": 36}}, "ground_state": {"method": "r²SCAN", "program": "our DFT code", "energy_above_hull_meV_per_atom": 0, "magnetic_order": "none"}, "run_times": {"this_property": ["Our DFT code, r²SCAN single point with density of states (38 atoms, 45 k-points, 539-point k-mesh for the density of states): 73 s on 16 vCPUs (AMD EPYC)."]}}